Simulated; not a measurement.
{"formula": "CsKPbSe2", "space_group": "C2/m", "property": "Bader charges", "method": {"name": "r²SCAN+rVV10, with Bader's analysis of the density", "program": "our DFT code", "known_error": "In our tests on over 100 crystals, our DFT code's and VASP's mean charges of an element differed by 0.01 e in the median, and by about 0.3 e at most, in perchlorates, where our DFT code's match a calculation with all the electrons."}, "notes": ["Sites are numbered by element in the order of the structure's list, and are given only where an element's atoms differ by 0.05 e or more.", "A Bader charge is not an oxidation state: in a salt it's usually smaller, and in an alloy it also counts how the atoms share the space.", "Our own script averages the atoms' charges, and gives any maximum of the density on a bond between two like atoms of a non-metal or metalloid to those atoms.", "The values leave out spin–orbit coupling.", "The remaining notes are on the crystal's structure and ground state.", "With spin–orbit coupling a gap in r²SCAN+rVV10 is usually too narrow, so it needn't be nearer the real one than the gap without."], "caution": "The crystal's structure or ground state is in some doubt; see the notes after the results.", "values": {"mean_charges_e": {"Cs": 0.79, "K": 0.78, "Pb": 0.58, "Se": -1.07}, "charges_of_unlike_sites_e": {"Se1": -0.98, "Se2": -1.16}, "mean_basin_volumes_Å3": {"Cs": 41.0, "K": 23.4, "Pb": 36.3, "Se": 44.8}}, "structure": {"cell": {"a": 14.13, "b": 4.412, "c": 12.855, "beta": 102.99}, "sites": [["Cs", "4i", 0.1577, 0, 0.1394], ["K", "4i", 0.1466, 0, 0.5308], ["Pb", "4i", 0.4394, 0, 0.2892], ["Se", "4i", 0.102, 0, 0.8507], ["Se", "4i", 0.3656, 0, 0.6504]], "relaxed_in": "r²SCAN+rVV10", "starting_structure": "a calculated one from the Alexandria database"}, "ground_state": {"method": "r²SCAN+rVV10", "program": "our DFT code", "energy_above_hull_meV_per_atom": 89, "magnetic_order": "none"}, "notes_on_the_results": {"notes": ["The basins leave out 3% of the cell, where the density is under 0.001 electrons per bohr³.", "The remaining notes are on the crystal's structure and ground state.", "The crystal's relaxation moved far from the starting structure.", "Spin–orbit coupling narrows the gap in r²SCAN+rVV10 little, if at all. In our tests on such compounds of Pb, Bi or Po, that gap was typically 20 to 30% narrower than HSE06's, which may itself be too wide."]}, "run_times": {"this_property": ["Our DFT code, r²SCAN+rVV10 single point with Bader charges (10 atoms, 120 k-points): 13 s on 16 vCPUs (Intel Xeon)."]}}